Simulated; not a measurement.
{"formula": "V12MoAu3", "space_group": "Pmmm", "property": "magnetic ground state among collinear orders", "method": {"name": "r²SCAN", "program": "dft", "known_error": "On metals of V to Ni other than oxides and halides in our tests, it told rightly whether a magnet has a net moment or is an antiferromagnet in 82 of 96, made strong magnets' net moments 14% too large on average, and gave moments to 13 of 22 that have no magnetic order. Its competing phases and elements may have used any of our builds. Put on one zero, their energies agreed within 0.13 meV per atom in nine of ten, but about one magnetic run in fifty ended in another state."}, "notes": ["The moments are spins alone, and a site's is that within a sphere whose radius is about 0.4 of its atom's shortest bond.", "A label such as V1 counts that element's sites, in the structure's order.", "The values with spin–orbit coupling rest on a further run, with no atom moved and the spins started along c. All the others leave it out.", "Plain r²SCAN's moments in the antiferromagnetic metals that we tested were about right where the measured ones are large, but 1 to 2 μB too high where those are about 2 μB or less. Plain r²SCAN also gives moments, small or large, to many metals that have no magnetic order."], "caution": "Some of these results are doubtful; see the notes after them.", "values": {"magnetic_order": "antiferromagnetic", "kind_of_order_is_decided_in_this_method": true, "net_moment_μB_per_formula_unit": 0.0, "site_moments_μB": {"V1": [0.37, -0.37], "V2": [1.2, -1.2], "V3": [0.58, -0.58], "V4": [0.92, -0.92], "V5": [0.14, -0.14]}, "with_spin_orbit": {"sizes_of_spin_moments_μB": {"V": {"from": 0.12, "to": 1.2}}}, "without_it_on_the_same_k_points": {"sizes_of_spin_moments_μB": {"V": {"from": 0.12, "to": 1.21}}}, "list_of_orders": [{"order": "the ground state's order (spins opposed in all of the V2–V2 pairs at 2.40 Å, all of the V4–V4 pairs at 2.40 Å, all of the V3–V3 pairs at 2.41 Å, all of the V3–V4 pairs at 2.43 Å and half of the V2–V4 pairs at 2.97 Å)", "energy_meV_per_magnetic_atom": -22}, {"order": "spins opposed in all of the V2–V2 pairs at 2.40 Å, all of the V4–V4 pairs at 2.40 Å, none of the V3–V3 pairs at 2.41 Å, all of the V3–V4 pairs at 2.43 Å and half of the V2–V4 pairs at 2.97 Å (0.2 to 1.1 μB on V)", "energy_meV_per_magnetic_atom": -10.5}, {"order": "spins opposed in none of the V2–V2 pairs at 2.40 Å, all of the V4–V4 pairs at 2.40 Å, all of the V3–V3 pairs at 2.41 Å, all of the V3–V4 pairs at 2.43 Å and half of the V2–V4 pairs at 2.97 Å (0.5 to 0.9 μB on V)", "energy_meV_per_magnetic_atom": -3.0}, {"order": "parallel spins (0.2 to 0.6 μB on V)", "energy_meV_per_magnetic_atom": 0}]}, "structure": {"cell": {"a": 4.853, "b": 4.853, "c": 9.692}, "sites": [["V", "2m", 0, 0.2562, 0], ["V", "2n", 0, 0.2493, 0.5], ["V", "2s", 0.5, 0, 0.1238], ["V", "2s", 0.5, 0, 0.3751], ["V", "4x", 0.2547, 0.5, 0.2445], ["Mo", "1f", 0.5, 0.5, 0], ["Au", "1h", 0.5, 0.5, 0.5], ["Au", "2q", 0, 0, 0.2485]], "relaxed_in": "r²SCAN", "starting_structure": "a calculated one from the Alexandria database"}, "ground_state": {"method": "r²SCAN", "program": "dft", "energy_above_hull_meV_per_atom": 22}, "notes_on_the_results": {"notes": ["By their coarse meshes of k-points, the list's energies can be several meV off.", "Spins are opposed in all of the V3–V3 pairs at 2.40 Å and in all of the V4–V4 pairs at 2.42 Å. The spins form alternating (012) layers, 1.7 Å apart.", "This is the lowest state found from 19 collinear starts. The list's distances and energies, per magnetic atom, are from rougher runs with fewer k-points, on the structure relaxed from parallel spins. With the two compared states relaxed and with the full k-points, this state lies 25 meV per magnetic atom below parallel spins. The list leaves out further states, from +3.8 up. The atoms that count as magnetic here are half of the V.", "In its magnetic order, a distortion shifts atoms by up to 0.01 Å, which is averaged out in the structure that is given."]}}